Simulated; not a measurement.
{"formula": "Ca4Ti3O10", "space_group": "Pbca", "property": "spin–orbit splittings at the band edges", "method": {"name": "r²SCAN with spin–orbit coupling", "program": "dft", "known_error": "In our tests on 11 semiconductors with no atom heavier than tellurium, r²SCAN's split-off energies were typically 5% under the measured ones (in Carrier and Wei, arXiv:cond-mat/0403409), while its gaps are usually too narrow, and its spin splittings have had only one test against measurement (Sakano et al., arXiv:1205.3005)."}, "notes": ["The bands, and so the gap, were made self-consistent with spin–orbit coupling, with no atom moved.", "The crystal has an inversion, which with time reversal keeps every level twofold, so no band's spins are split.", "Coordinates of k are in the reciprocal axes of the conventional cell.", "The remaining notes are on the crystal's structure and ground state.", "The gap in r²SCAN is typically 20 to 30% too narrow, by our tests."], "values": {"r²SCAN_gap_without_the_coupling_eV": 2.87, "r²SCAN_gap_with_the_coupling_eV": 2.87, "valence_top_at": "near k = (0.42, 0.33, 0)", "conduction_bottom_at": "Γ", "valence_spin_splitting_meV": 0, "valence_spin_splitting_coefficient_α_eV_Å": 0, "conduction_spin_splitting_meV": 0, "conduction_spin_splitting_coefficient_α_eV_Å": 0}, "structure": {"cell": {"a": 5.392, "b": 5.453, "c": 27.007}, "sites": [["Ca", "8c", 0.0056, 0.0391, 0.4304], ["Ca", "8c", 0.0073, 0.5408, 0.7949], ["Ti", "4a", 0, 0, 0], ["Ti", "8c", 0.0005, 0.0082, 0.8578], ["O", "8c", 0.0644, 0.5193, 0.2877], ["O", "8c", 0.0736, 0.5175, 0.5704], ["O", "8c", 0.2104, 0.7125, 0.1512], ["O", "8c", 0.2107, 0.7081, 0.8692], ["O", "8c", 0.2093, 0.7095, 0.9891]], "relaxed_in": "r²SCAN", "starting_structure": "a calculated one from the Materials Project"}, "ground_state": {"method": "r²SCAN", "program": "dft", "energy_above_hull_meV_per_atom": 7, "magnetic_order": "none"}, "notes_on_the_results": {"notes": ["Without the coupling, neither edge is a threefold level that lies clear of the other bands, so no split-off energy is given."]}, "run_times": {"this_property": ["r²SCAN+SOC single point with band energies (68 atoms, 18 k-points, with a search for the band edges over many further k-points): 2.2 min on 16 vCPUs (AMD EPYC)."]}}